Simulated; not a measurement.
{"formula": "Fe3AlC", "space_group": "R-3m", "property": "Raman spectrum", "method": {"name": "harmonic modes at Γ, from force constants by displacements in r²SCAN", "program": "The DFT code, with our own scripts for the modes and their symmetries", "known_error": "In our tests on 8 metals, half of 23 measured Raman lines were met within 2.1%, but three were 13 to 15% off."}, "notes": ["Scattering by magnons is left out.", "The k-points can move a metal's low modes far: in our tests a denser mesh raised one by half in one metal, and made a large imaginary one real in another.", "The remaining notes are on the crystal's structure and ground state.", "r²SCAN puts the magnetic metals Cr, Fe and Co too low in energy beside many of their compounds, so one that has been made can seem unstable, most of all where that element is among its competing phases.", "r²SCAN can give a metal moments that are too large, or that the real one lacks, and can choose the wrong order."], "structure": {"cell": {"a": 5.303, "c": 6.837}, "sites": [["Fe", "9d", 0.5, 0, 0.5], ["Al", "3b", 0, 0, 0.5], ["C", "3a", 0, 0, 0]], "relaxed_in": "r²SCAN", "starting_structure": "a calculated one from the Materials Project"}, "values": {"lines_allowed_by_symmetry": 0, "strongest_line_cm-1": null, "strongest_line_percent_of_area": null, "strongest_line_efficiency_1e-9_per_cm_per_sr": 0, "total_efficiency_1e-9_per_cm_per_sr": 0, "lines": [], "optical_modes_by_where_symmetry_allows_them": {"infrared": "3A2u + 4Eu", "neither Raman nor infrared": "A1u"}}, "ground_state": {"method": "r²SCAN", "program": "dft", "energy_above_hull_meV_per_atom": 118, "magnetic_order": "antiferromagnetic"}, "notes_on_the_results": {"notes": ["There is no first-order Raman line. Weaker scattering by pairs of phonons isn't calculated.", "A separate calculation of its harmonic spectrum, by frozen waves, found no imaginary mode at its own wavevectors.", "The remaining notes are on the crystal's structure and ground state.", "The crystal's relaxation began in space group Pm-3m with 5 atoms in the primitive cell, and didn't keep that symmetry."]}, "run_times": {"this_property": ["r²SCAN finite-difference Γ-point phonons with their ground state (10 atoms, 1,024 k-points, spin-polarised): 5.2 min on 16 vCPUs (AMD EPYC)."]}}